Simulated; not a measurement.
{"material": "amorphous SmTaO₄ on GaN", "family": "amorphous insulators on GaN and silicon carbide", "design": {"channel": "GaN", "host": "Ta", "guest": "Sm", "share": 0.5, "nitrogen": 0}, "what": "one cell of amorphous SmTaO₄", "formula": "Sm16Ta16O64", "method": "Quenched from the melt with the learned potential PET-MAD, which also gave the vibrations, and relaxed with its cell in r²SCAN (our DFT code). The gap with vibrations is from one snapshot, so its difference from the gap at rest is noisy. A gap is at Γ. It passes over one filled level for every 20 anions, and up to as many empty ones that are spread over fewer than ten atoms. The optical permittivity is from r²SCAN in VASP.", "check_against_measurements": {"summary": "Barriers for holes were compared with 18 photoemission values from three groups, mostly of simple oxides on GaN. A change of insulator within one group's values was 0.63 eV off, against 1.03 eV for predicting no change, but among the metal oxides alone it was hardly better than predicting no change. Barriers for electrons failed the same check (1.6 eV off, no better than no change), and oxynitrides, the interface's own dipole and the other properties are unchecked.", "properties": {"barrier for holes": {"bar": "missed, with an error in a change of 0.63 eV, where 0.5 was allowed and predicting no change gives 1.03", "least_change_taken_as_resolved": "0.65 eV"}}, "failed": {"barrier for electrons": "an error in a change of 1.63 eV, against a bar of 0.50 and 1.60 for predicting no change"}}, "caveats": ["The learned potential treated Sm as Y. DFT has Sm with its 4f shell in the core, so the edges leave out any 4f levels.", "The hybrid's gaps of these glasses can miss those of real films by about 2 eV either way. Silica's is 9.9 eV against a measured 8.9 (Afanas'ev and Stesmans, 2000), and MgO's barriers on GaN are 2.3 eV for holes and 0.1 for electrons, against a measured 1.2 and 2.8 (Supardan and colleagues, 2019)."], "caution": "Some of these results are doubtful; see the notes after them.", "quench_ps": 15.0, "partly_crystallised": false, "density_g_cm3": 7.588, "optical_permittivity_zz": 4.106, "gap_ev": {"r2scan": 4.296, "hse06": 5.382, "dielectric_dependent_pbe0": 6.093, "dielectric_dependent_pbe0_with_vibrations": 5.779}, "cations": {"Sm": {"anions_around": 6.812, "median_bond_angstrom": 2.369}, "Ta": {"anions_around": 5.75, "median_bond_angstrom": 1.962}}, "largest_force_left_ev_angstrom": 0.026, "structure_from_learned_potential": {"lattice_angstrom": [[11.04, 0.0, 0.0], [0.0, 11.04, 0.0], [0.0, 0.0, 11.04]], "sites_fractional": [["O", 0.3686, 0.9278, 0.1107], ["Sm", 0.5422, 0.1281, 0.3291], ["O", 0.5679, 0.4552, 0.2378], ["O", 0.0629, 0.2759, 0.9356], ["Ta", 0.9762, 0.3576, 0.815], ["O", 0.6346, 0.105, 0.8835], ["O", 0.9006, 0.5666, 0.1627], ["Ta", 0.8315, 0.1368, 0.4051], ["O", 0.246, 0.1065, 0.6576], ["O", 0.0493, 0.7098, 0.8183], ["O", 0.1334, 0.3982, 0.7478], ["O", 0.7109, 0.5298, 0.4487], ["O", 0.2739, 0.8047, 0.3935], ["O", 0.4851, 0.6897, 0.3081], ["Sm", 0.6339, 0.4339, 0.8193], ["Sm", 0.555, 0.8054, 0.1601], ["O", 0.0841, 0.7237, 0.5262], ["O", 0.6887, 0.3215, 0.6606], ["Ta", 0.1489, 0.7443, 0.6842], ["O", 0.7461, 0.1325, 0.2577], ["O", 0.1809, 0.6658, 0.1937], ["O", 0.3533, 0.3876, 0.1076], ["Ta", 0.9539, 0.8632, 0.8576], ["Ta", 0.8334, 0.4736, 0.0371], ["Sm", 0.388, 0.7238, 0.9067], ["O", 0.2482, 0.5633, 0.9147], ["O", 0.7596, 0.978, 0.0446], ["O", 0.1932, 0.2773, 0.4781], ["O", 0.4591, 0.5376, 0.8129], ["O", 0.9893, 0.1845, 0.3435], ["O", 0.8529, 0.0048, 0.8176], ["O", 0.1, 0.9847, 0.4901], ["Ta", 0.6854, 0.9297, 0.8878], ["Sm", 0.7214, 0.1173, 0.6796], ["O", 0.1123, 0.9717, 0.1698], ["Ta", 0.5038, 0.4682, 0.0887], ["O", 0.0858, 0.9775, 0.8799], ["O", 0.9272, 0.2255, 0.7211], ["Ta", 0.7849, 0.4309, 0.5709], ["Ta", 0.9647, 0.8781, 0.4849], ["O", 0.2778, 0.8457, 0.7175], ["O", 0.8359, 0.3151, 0.4493], ["O", 0.7445, 0.7739, 0.2182], ["O", 0.4697, 0.1547, 0.6569], ["Ta", 0.304, 0.4563, 0.7932], ["O", 0.3542, 0.1112, 0.4111], ["O", 0.5177, 0.6957, 0.5375], ["O", 0.5396, 0.1463, 0.1339], ["Ta", 0.4412, 0.8123, 0.4273], ["Sm", 0.0481, 0.0726, 0.688], ["Ta", 0.3805, 0.0094, 0.6945], ["O", 0.3443, 0.3912, 0.6298], ["O", 0.6297, 0.9317, 0.7191], ["Ta", 0.2214, 0.9581, 0.0405], ["O", 0.5638, 0.8291, 0.9532], ["Sm", 0.1666, 0.0943, 0.3361], ["Ta", 0.1615, 0.6687, 0.3543], ["O", 0.4727, 0.314, 0.4352], ["Sm", 0.1398, 0.4546, 0.5492], ["O", 0.4616, 0.6335, 0.0665], ["Sm", 0.0932, 0.6362, 0.0184], ["Sm", 0.0026, 0.3681, 0.2617], ["O", 0.1019, 0.4416, 0.0983], ["O", 0.5266, 0.9226, 0.3274], ["Ta", 0.3554, 0.2389, 0.5331], ["Sm", 0.7196, 0.1827, 0.0612], ["O", 0.0041, 0.8728, 0.674], ["Sm", 0.4929, 0.5213, 0.4169], ["Sm", 0.6867, 0.7436, 0.6458], ["Sm", 0.8328, 0.6501, 0.337], ["O", 0.9402, 0.4558, 0.639], ["O", 0.3192, 0.3173, 0.8898], ["O", 0.5605, 0.3356, 0.9825], ["O", 0.2745, 0.5549, 0.4198], ["Sm", 0.445, 0.1609, 0.9654], ["O", 0.7861, 0.7883, 0.8333], ["O", 0.2216, 0.7967, 0.9747], ["Ta", 0.2015, 0.3108, 0.0521], ["O", 0.3926, 0.9933, 0.8617], ["O", 0.9971, 0.7773, 0.3314], ["O", 0.9635, 0.8016, 0.017], ["O", 0.163, 0.2501, 0.2049], ["Sm", 0.8927, 0.8995, 0.174], ["O", 0.8814, 0.0442, 0.5628], ["O", 0.824, 0.7699, 0.5124], ["O", 0.8423, 0.3334, 0.1361], ["O", 0.6773, 0.532, 0.0059], ["O", 0.2529, 0.1337, 0.0219], ["O", 0.6741, 0.126, 0.4842], ["O", 0.8062, 0.3439, 0.899], ["O", 0.4425, 0.9213, 0.5631], ["O", 0.9515, 0.5146, 0.9163], ["O", 0.2318, 0.5977, 0.6763], ["O", 0.8823, 0.9681, 0.3579], ["O", 0.0351, 0.5289, 0.3826], ["O", 0.7187, 0.5547, 0.691]]}, "structure_after_r2scan": {"lattice_angstrom": [[10.963, -0.038, -0.151], [-0.038, 11.006, -0.028], [-0.151, -0.028, 11.474]], "sites_fractional": [["O", 0.371, 0.959, 0.0981], ["Sm", 0.5432, 0.1386, 0.3322], ["O", 0.5707, 0.4564, 0.2355], ["O", 0.0543, 0.2751, 0.9338], ["Ta", 0.9693, 0.354, 0.8158], ["O", 0.6306, 0.0992, 0.8795], ["O", 0.8973, 0.5762, 0.1478], ["Ta", 0.8486, 0.1437, 0.4042], ["O", 0.2857, 0.103, 0.6747], ["O", 0.0495, 0.7155, 0.8187], ["O", 0.1267, 0.3805, 0.7446], ["O", 0.705, 0.5449, 0.4627], ["O", 0.2632, 0.809, 0.377], ["O", 0.4716, 0.6931, 0.3006], ["Sm", 0.6123, 0.4171, 0.8127], ["Sm", 0.5496, 0.814, 0.1593], ["O", 0.0882, 0.7335, 0.5279], ["O", 0.6832, 0.3154, 0.6568], ["Ta", 0.1472, 0.739, 0.6862], ["O", 0.7864, 0.1215, 0.2504], ["O", 0.1636, 0.6463, 0.205], ["O", 0.3538, 0.3801, 0.1115], ["Ta", 0.9556, 0.8674, 0.8526], ["Ta", 0.8277, 0.4794, 0.0251], ["Sm", 0.3891, 0.7297, 0.8994], ["O", 0.238, 0.5663, 0.9048], ["O", 0.7575, 0.9744, 0.0366], ["O", 0.1989, 0.2524, 0.5112], ["O", 0.4478, 0.5433, 0.8095], ["O", 0.002, 0.2311, 0.3777], ["O", 0.8478, 0.0049, 0.8172], ["O", 0.1241, 0.9833, 0.5141], ["Ta", 0.6851, 0.9276, 0.8875], ["Sm", 0.7269, 0.1136, 0.6706], ["O", 0.113, 0.9755, 0.1674], ["Ta", 0.5049, 0.4654, 0.0891], ["O", 0.0926, 0.9786, 0.8811], ["O", 0.9225, 0.2218, 0.7214], ["Ta", 0.7737, 0.4307, 0.5728], ["Ta", 0.979, 0.8867, 0.4894], ["O", 0.2871, 0.824, 0.7254], ["O", 0.8094, 0.3171, 0.4507], ["O", 0.742, 0.7885, 0.2258], ["O", 0.502, 0.1379, 0.6481], ["Ta", 0.293, 0.454, 0.7942], ["O", 0.3587, 0.1143, 0.4172], ["O", 0.512, 0.6993, 0.5228], ["O", 0.5551, 0.1409, 0.1396], ["Ta", 0.4314, 0.8149, 0.4172], ["Sm", 0.0782, 0.0827, 0.6886], ["Ta", 0.4178, 0.9911, 0.6997], ["O", 0.3576, 0.3752, 0.6494], ["O", 0.6014, 0.9225, 0.721], ["Ta", 0.2107, 0.9617, 0.0388], ["O", 0.5716, 0.8242, 0.957], ["Sm", 0.1605, 0.0984, 0.3499], ["Ta", 0.152, 0.6687, 0.3584], ["O", 0.4782, 0.3136, 0.4518], ["Sm", 0.1238, 0.4372, 0.5457], ["O", 0.4576, 0.6275, 0.066], ["Sm", 0.0881, 0.6409, 0.0183], ["Sm", 0.0041, 0.3861, 0.2459], ["O", 0.1015, 0.4415, 0.083], ["O", 0.5187, 0.928, 0.3299], ["Ta", 0.3694, 0.2271, 0.5511], ["Sm", 0.7279, 0.1837, 0.0536], ["O", 0.0105, 0.8776, 0.6775], ["Sm", 0.4849, 0.5207, 0.4115], ["Sm", 0.6852, 0.7364, 0.6353], ["Sm", 0.8295, 0.6525, 0.3386], ["O", 0.9302, 0.4544, 0.6388], ["O", 0.3139, 0.3227, 0.8969], ["O", 0.558, 0.3291, 0.9891], ["O", 0.2621, 0.5508, 0.4252], ["Sm", 0.4405, 0.1426, 0.978], ["O", 0.7843, 0.7914, 0.8236], ["O", 0.2251, 0.7965, 0.9914], ["Ta", 0.2002, 0.3084, 0.05], ["O", 0.3978, 0.9721, 0.8607], ["O", 0.9972, 0.7819, 0.3378], ["O", 0.9611, 0.8175, 0.0099], ["O", 0.1573, 0.2479, 0.1971], ["Sm", 0.8951, 0.9132, 0.1779], ["O", 0.8971, 0.0467, 0.5547], ["O", 0.8279, 0.7897, 0.5079], ["O", 0.8396, 0.3448, 0.1277], ["O", 0.6683, 0.5316, 0.9998], ["O", 0.2371, 0.1355, 0.0092], ["O", 0.6902, 0.1111, 0.47], ["O", 0.7999, 0.3413, 0.8977], ["O", 0.4153, 0.9096, 0.5563], ["O", 0.944, 0.5155, 0.9075], ["O", 0.2118, 0.5826, 0.6719], ["O", 0.9495, 0.9975, 0.3557], ["O", 0.018, 0.5362, 0.3857], ["O", 0.7066, 0.5469, 0.6942]]}, "notes_on_the_results": {"known_limit": "Against 12 measured cases on GaN and SiC, ten of this method's conduction edges were within about 0.8 eV, as often high as low. MgO's was about 3 eV too low, and that of an oxide of Al and Ti 1.5 eV too high. So a change in the barrier for electrons between insulators was no better than predicting none. Where our DFT code holds a lanthanide's 4f shell in the core, it uses pslibrary's PAW files with an added f projector. That projector was set by agreement with VASP, so a repeat in VASP isn't wholly independent. "}, "run_times": ["r²SCAN and HSE06 on the channel's crystal in our DFT code (4 atoms): 11 s on 16 vCPUs (Intel Xeon).", "melt, quench and vibrations of the glass with PET-MAD, 6 runs (96 atoms): 1,898 to 2,671 s each on 4 vCPUs (AMD EPYC, Intel Xeon).", "r²SCAN relaxation of the glass in our DFT code, 6 runs (96 atoms): 141 to 667 s each on 16 vCPUs (AMD EPYC, Intel Xeon).", "levels of the glass in our DFT code, once with HSE06 and twice with dielectric-dependent PBE0, 6 runs (96 atoms): 195 to 432 s each on 16 vCPUs (AMD EPYC, Intel Xeon).", "melt and quench of the insulator on the channel with PET-MAD, 10 runs (279 atoms): 646 to 1,479 s each on 16 vCPUs (AMD EPYC, Intel Xeon).", "r²SCAN relaxation of the stack in our DFT code, 10 runs (369 atoms): 610 to 1,834 s each on 16 vCPUs (AMD EPYC, Intel Xeon)."]}